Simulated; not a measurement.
{"formula": "Ca3Pt4Ga7", "space_group": "C2/m", "property": "electric field gradients and quadrupole couplings", "method": {"name": "r²SCAN", "program": "dft", "known_error": "These runs use's own PAW data, which differ from the ground state's."}, "notes": ["The gradients are for atoms at rest. Vzz is the tensor's principal value of largest size. A coupling is the size of eQVzz/h, for the isotope's tabulated quadrupole moment Q (Stone, IAEA, INDC(NDS)-0833, 2021). A site's number counts its element's sites in the structure's order.", "Spin–orbit coupling is left out, which can move the gradients at and beside Pt. In our tests it moved some heavy elements' by next to nothing, and Bi's in Bi₂Se₃ by over half."], "caution": "Some of these results are doubtful; see the notes after them.", "structure": {"cell": {"a": 15.672, "b": 4.309, "c": 9.177, "beta": 123.37}, "sites": [["Ca", "2a", 0, 0, 0], ["Ca", "4i", 0.3033, 0, 0.2979], ["Pt", "4i", 0.1211, 0, 0.8438], ["Pt", "4i", 0.3423, 0, 0.7112], ["Ga", "2c", 0, 0, 0.5], ["Ga", "4i", 0.1541, 0, 0.4297], ["Ga", "4i", 0.3208, 0, 0.9693], ["Ga", "4i", 0.4977, 0, 0.2918]], "relaxed_in": "r²SCAN", "starting_structure": "a calculated one from the Alexandria database"}, "values": {"sites": {"Ca1": {"Vzz_1e21_V_per_m2": 1.42, "asymmetry": 0.63, "isotope": "43Ca", "quadrupole_coupling_size_MHz": 1.4, "highest_NQR_line_MHz": 0.288}, "Ca2": {"Vzz_1e21_V_per_m2": 2.07, "asymmetry": 0.23, "isotope": "43Ca", "quadrupole_coupling_size_MHz": 2.04, "highest_NQR_line_MHz": 0.435}, "Pt1": {"Vzz_1e21_V_per_m2": 26.8, "asymmetry": 0.49, "Vzz_axis": "at 78° to its shortest bond (to Ga)"}, "Pt2": {"Vzz_1e21_V_per_m2": -14.9, "asymmetry": 0.57, "Vzz_axis": "at 27° to its shortest bond (to Ga)"}, "Ga1": {"Vzz_1e21_V_per_m2": -5.45, "asymmetry": 0.5, "isotope": "69Ga", "quadrupole_coupling_size_MHz": 22.5, "highest_NQR_line_MHz": 11.7}, "Ga2": {"Vzz_1e21_V_per_m2": 6.92, "asymmetry": 0.19, "isotope": "69Ga", "quadrupole_coupling_size_MHz": 28.6, "highest_NQR_line_MHz": 14.4}, "Ga3": {"Vzz_1e21_V_per_m2": 5.9, "asymmetry": 0.24, "isotope": "69Ga", "quadrupole_coupling_size_MHz": 24.4, "highest_NQR_line_MHz": 12.3}, "Ga4": {"Vzz_1e21_V_per_m2": -6.34, "asymmetry": 0.95, "isotope": "69Ga", "quadrupole_coupling_size_MHz": 26.2, "highest_NQR_line_MHz": 15.0}}}, "ground_state": {"method": "r²SCAN", "program": "dft", "energy_above_hull_meV_per_atom": 41, "magnetic_order": "none"}, "notes_on_the_results": {"notes": ["By Löwdin's projections in the DFT code, Pt1's d orbitals hold 9.06 electrons, and dxy + dx²−y² − (dxz + dyz)/2 − dz² is −0.11, with z along the axis of Vzz; Pt2's d orbitals hold 9.04 electrons, and dxy + dx²−y² − (dxz + dyz)/2 − dz² is +0.06, with z along the axis of Vzz. These counts move charge from anions to cations, so they compare only between sites with like neighbours, and to about 0.03 electron. A positive imbalance makes Vzz more positive, but uneven p orbitals, which aren't counted, often outweigh it.", "The gradient at Pt1 and Pt2 is what is left of large parts that cancel.", "At Ca1, Ca2, Ga1, Ga2, Ga3 and Ga4, a coarser mesh of k-points may change the gradient by up to a quarter, or by 0.04 × 10²¹ V/m² where it is small.", "We haven't compared a gradient at Pt1 and Pt2 with measurement, so the known error doesn't cover it.", "Where the asymmetry is near 1, Vzz's sign and axis say little."]}, "run_times": {"this_property": ["r²SCAN single point with electric field gradients (14 atoms, 756 k-points): 31 s on 16 vCPUs (Intel Xeon).", "r²SCAN single point with electric field gradients on a coarser k-mesh as a check (14 atoms, 400 k-points): 86 s on 4 vCPUs (Intel Xeon).", "r²SCAN single point (14 atoms, 400 k-points): 30 s on 16 vCPUs (AMD EPYC).", "Together these used 22 vCPU-minutes."]}}